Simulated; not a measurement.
{"formula": "AcGeBO5", "space_group": "P3_121", "property": "relaxed structure and formation energy", "method": {"name": "r²SCAN", "program": "dft", "known_error": "On oxides and halides in our tests, it missed measured formation enthalpies by 0.07 eV per atom and volumes by 1% on average."}, "notes": ["A learned potential took the relaxation's first steps, and DFT finished it. No distortion of lower symmetry was looked for, except any that an order of spins or orbitals brings, so the crystal may be unstable against one.", "The values with spin–orbit coupling rest on a further run, with no atom moved. All the others leave it out.", "The hull is built from a list of measured and predicted phases of these elements, in the same method. Most of those were relaxed by a learned potential and then loosely by DFT, which in a few left the potential's cell as it was.", "A label such as O1 counts that element's sites, in the structure's order.", "Actinium has no stable isotope, so this crystal is radioactive.", "The gap in r²SCAN is typically 20 to 30% too narrow, by our tests."], "caution": "Some of these results are doubtful; see the notes after them.", "structure": {"cell": {"a": 7.112, "c": 7.027}, "sites": [["Ac", "3a", 0.3948, 0, "1/3"], ["Ge", "3b", 0.4131, 0, "5/6"], ["B", "3a", 0.8919, 0, "1/3"], ["O", "3b", 0.973, 0, "5/6"], ["O", "6c", 0.1431, 0.6034, 0.3392], ["O", "6c", 0.1514, 0.3361, 0.0166]], "relaxed_in": "r²SCAN", "before_relaxation": {"source": "a guess, made by putting other elements into another crystal's structure, and relaxing or resizing it with learned potentials", "space_group": "P3_1", "cell": {"a": 7.123, "c": 6.965}, "sites": [["Ac", "3a", 0.0025, 0.4131, 0], ["Ge", "3a", 0.416, 0.0092, 0.1666], ["B", "3a", 0.0145, 0.9022, 0.9743], ["O", "3a", 0.0129, 0.0552, 0.1119], ["O", "3a", 0.1414, 0.6077, 0.6633], ["O", "3a", 0.1491, 0.3415, 0.3445], ["O", "3a", 0.3209, 0.1394, 0.326], ["O", "3a", 0.5628, 0.3955, 0.663]]}}, "values": {"formation_energy_eV_per_atom": -2.799, "energy_above_hull_meV_per_atom": 0, "cohesive_energy_eV_per_atom": 6.27, "band_gap_eV": 4.63, "gap_is_direct": true, "least_direct_gap_eV": 4.63, "density_g_per_cm3": 6.32, "volume_Å3_per_atom": 12.83, "magnetic_order": "none", "formation_energy_with_spin_orbit_eV_per_atom": -2.796, "band_gap_with_spin_orbit_eV": 4.63, "least_direct_gap_with_spin_orbit_eV": 4.63, "dimensions_of_bonding": 3, "is_polar": false, "nearest_neighbours_Å": {"B–O": 1.47, "Ge–O": 1.72, "Ac–O": 2.47}, "neighbours": {"Ac": "10 O at 2.47 to 2.96 Å", "Ge": "4 O (2 at 1.72 and 2 at 1.78 Å) [GeO₄ tetrahedron, angles 99 to 121°]", "B": "4 O (2 at 1.47 and 2 at 1.50 Å)", "O1": "2 B at 1.47 Å (134° apart) and 2 Ac at 2.96 Å", "O2": "1 Ge at 1.72 Å and 2 Ac at 2.47 and 2.65 Å", "O3": "1 B at 1.50 Å, 1 Ge at 1.78 Å (B–O–Ge 123°) and 2 Ac at 2.80 and 2.81 Å"}, "shortest_distances_of_other_pairs_Å": {"Ac–Ge": 3.52}, "lowest_mixture_of_other_formulas": [{"formula": "AcBO3", "space_group": "Pnma", "share_of_atoms": 0.625, "formation_energy_eV_per_atom": -3.366, "structure_is_by_analogy": true}, {"formula": "GeO2", "space_group": "P4_2/mnm", "share_of_atoms": 0.375, "formation_energy_eV_per_atom": -1.818, "structure_is_from": "the Materials Project"}], "energy_above_that_mixture_meV_per_atom": -13}, "notes_on_the_results": {"notes": ["The crystal's relaxation moved far from the starting structure.", "The crystal's relaxation began in space group P3_1 with 24 atoms in the primitive cell, and ended within 0.03 Å of the higher symmetry of space group P3_121.", "Through its 10 O, Ac shares edges with 4 Ac, 2 Ge and 4 B, and corners with 2 Ac and 4 Ge. Through its 4 O, Ge shares edges with 2 Ac, and corners with 4 Ac and 2 B. Through its 4 O, B shares edges with 4 Ac, and corners with 2 Ge and 2 B (B–O–B 134°).", "The formation energy is relative to fcc Ac, diamond Ge, α-rhombohedral B and O₂ molecules.", "Another structure of this formula, one built by analogy with a form of LaSiBO₅, in space group P3_1, is level with the crystal, and has nearly the same volume.", "No moments survive from a start with parallel spins.", "The band gap is direct, at Γ."]}, "run_times": {"relaxation_and_ground_state": ["The learned potential PET-MAD, first guess at the structure, which DFT may not use (24 atoms): 15 s on 4 vCPUs (AMD EPYC).", "r²SCAN single point (24 atoms, 4×4×4 k-mesh, spin-polarised): 44 s on 16 vCPUs (Intel Xeon).", "r²SCAN single point (24 atoms, 3×3×3 k-mesh): 34 s on 4 vCPUs (Intel Xeon).", "r²SCAN relaxation, 3 runs (24 atoms): from 34 s (4×4×4 k-mesh, 6 steps) to 3.9 min (4×4×4 k-mesh, 21 steps) on 16 vCPUs (Intel Xeon), summing to 5.2 min.", "r²SCAN single point with band energies, 2 runs (24 atoms, 4×4×4 k-mesh): 23 s (bands at 18 k-points) and 31 s (bands at 48 k-points) on 16 vCPUs (Intel Xeon).", "r²SCAN+SOC single point with band energies (24 atoms, 3×3×3 k-mesh, bands at 9 k-points): 1.9 min on 16 vCPUs (Intel Xeon).", "Together these used 2.4 vCPU-hours."]}}